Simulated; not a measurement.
{"formula": "Rb3CeAc2S6", "space_group": "C2/m", "property": "phonon spectrum", "method": {"name": "harmonic phonons by finite displacements in r²SCAN+rVV10", "program": "The DFT code for the forces and phonopy 4.13 for the interpolation, with our own scripts for the force constants and sums", "known_error": "In our tests of r²SCAN on magnetic insulators, mostly with a U, the highest optical frequency at Γ, without any longitudinal shift, was typically 1% from the measured one and at worst 35% (17 crystals), and the entropy, which lacks the spins' part, up to 22% too low (4)."}, "notes": ["The force constants are from frozen waves at 6 distinct wavevectors, on a superlattice that is at least 15 Å across.", "The LO–TO splitting is from Born charges and ε∞ found by perturbation theory with PBEsol+U, on the crystal as relaxed in PBEsol+U, with a U of 4 eV on Ce, so the longitudinal modes and the highest frequency are less sure than the rest.", "The optical frequencies at Γ are without the shift of the longitudinal modes.", "The sums over the modes are given whether or not the crystal survives to each temperature, and leave out anharmonicity, thermal expansion and the spins' part.", "An instability between the calculated wavevectors could be missed, as could a weak one to a uniform strain.", "The Debye temperature is that of a Debye spectrum with the same mean frequency, and can lie far from the usual one, which rests on the sound waves.", "The dispersion's lines are in the reciprocal axes of the conventional cell, and run from Γ up to the wave that doubles the primitive cell. A point with * is interpolated, which is least sure for the lowest branches, and can make a real mode imaginary. At ζ = 0 the longitudinal modes have their shift for that direction.", "Wavevectors q are in the reciprocal axes of the conventional cell. After ≡ comes the shortest equivalent one.", "The vibrations are calculated without spin–orbit coupling, which can shift them with such heavy atoms.", "The remaining notes are on the crystal's structure and ground state.", "r²SCAN leaves the 4f electron of trivalent Ce at the Fermi level, which can make an insulator a metal. A partly filled 4f shell has several states in r²SCAN, and a calculation can end in one that is up to 0.1 eV per atom above the lowest.", "r²SCAN+rVV10 can choose the wrong magnetic order, or give one to a crystal that really has none."], "caution": "The crystal's structure or ground state is in some doubt; see the notes after the results.", "structure": {"cell": {"a": 7.573, "b": 13.116, "c": 8.024, "beta": 108.35}, "sites": [["Rb", "2a", 0, 0, 0], ["Rb", "4g", 0, 0.3329, 0], ["Ce", "2d", 0, 0.5, 0.5], ["Ac", "4h", 0, 0.1666, 0.5], ["S", "4i", 0.2449, 0, 0.7041], ["S", "8j", 0.2298, 0.3383, 0.7043]], "relaxed_in": "r²SCAN+rVV10", "starting_structure": "a calculated one from the Alexandria database"}, "values": {"has_imaginary_modes": false, "highest_frequency_cm-1": 269, "optical_frequencies_at_gamma_cm-1": [59, 66, 68, 71, 74, 76, 78, 78, 87, 88, 103, 103, 113, 119, 120, 165, 165, 178, 180, 180, 183, 195, 195, 195, 196, 199, 203, 204, 207, 208, 239, 242, 243], "highest_longitudinal_frequency_at_gamma_cm-1": 269, "frequencies_at_zone_boundary_cm-1": {"q = (0, 0, 1/2)": [36, 36, 58, 59, 59, 60, 71, 74, 77, 78, 80, 87, 88, 100, 103, 104, 119, 120, 165, 165, 178, 179, 181, 183, 195, 195, 195, 196, 199, 203, 204, 207, 241, 242, 248, 260], "q = (1, 0, 1/2) ≡ (0, 1, 1/2)": [43, 48, 62, 62, 65, 65, 69, 70, 71, 72, 82, 87, 88, 89, 90, 106, 113, 124, 174, 175, 175, 181, 181, 183, 189, 194, 195, 198, 201, 202, 202, 224, 229, 248, 250, 253], "q = (1/2, 1/2, 1/2)": [44, 47, 57, 58, 60, 63, 67, 69, 74, 75, 80, 84, 87, 89, 94, 104, 112, 130, 174, 175, 176, 180, 181, 183, 189, 192, 194, 195, 200, 202, 204, 222, 226, 251, 253, 255], "q = (1, 0, 0) ≡ (0, 1, 0)": [44, 46, 55, 57, 60, 63, 72, 72, 74, 76, 78, 83, 89, 90, 98, 102, 105, 131, 173, 174, 176, 179, 182, 183, 188, 192, 195, 195, 203, 204, 209, 218, 218, 252, 259, 262], "q = (1/2, 1/2, 0)": [44, 48, 56, 61, 64, 69, 71, 71, 75, 76, 79, 86, 88, 89, 97, 101, 109, 124, 174, 174, 176, 180, 182, 183, 188, 195, 196, 201, 202, 204, 206, 220, 221, 249, 257, 260]}, "dispersion_cm-1": {"(ζ, 0, 0)": {"ζ = 0": [0, 0, 0, 59, 66, 68, 71, 74, 76, 78, 78, 87, 88, 103, 103, 113, 119, 121, 165, 178, 180, 180, 183, 195, 195, 195, 196, 198, 203, 204, 206, 207, 239, 242, 243, 268], "ζ = 1/2*": [49, 52, 54, 58, 62, 64, 67, 72, 73, 76, 83, 86, 87, 93, 95, 103, 116, 119, 171, 175, 177, 182, 183, 186, 187, 189, 193, 201, 203, 205, 209, 214, 223, 251, 252, 264], "ζ = 1": [44, 46, 55, 57, 60, 63, 72, 72, 74, 76, 78, 83, 89, 90, 98, 102, 105, 131, 173, 174, 176, 179, 182, 183, 188, 192, 195, 195, 203, 204, 209, 218, 218, 252, 259, 262]}, "(0, ζ, 0)": {"ζ = 0": [0, 0, 0, 59, 66, 68, 71, 74, 76, 78, 78, 87, 88, 103, 103, 113, 119, 120, 165, 178, 180, 180, 183, 195, 195, 195, 196, 199, 202, 204, 207, 208, 239, 242, 243, 269], "ζ = 1/2*": [23, 33, 50, 55, 65, 68, 70, 71, 72, 78, 83, 87, 87, 88, 94, 109, 120, 126, 168, 176, 178, 180, 186, 189, 191, 194, 195, 200, 201, 204, 205, 209, 233, 248, 250, 268], "ζ = 1": [44, 46, 55, 57, 60, 63, 72, 72, 74, 76, 78, 83, 89, 90, 98, 102, 105, 131, 173, 174, 176, 179, 182, 183, 188, 192, 195, 195, 203, 204, 209, 218, 218, 252, 259, 262]}, "(0, 0, ζ)": {"ζ = 0": [0, 0, 0, 59, 66, 68, 71, 74, 76, 78, 78, 87, 88, 103, 103, 119, 119, 125, 165, 165, 178, 180, 181, 183, 195, 195, 195, 196, 199, 203, 204, 207, 239, 242, 243, 260], "ζ = 1/4*": [23, 23, 38, 59, 64, 64, 70, 75, 76, 78, 78, 87, 87, 103, 104, 115, 119, 119, 165, 165, 178, 178, 181, 183, 194, 195, 196, 196, 201, 201, 206, 206, 240, 242, 245, 260], "ζ = 1/2": [36, 36, 58, 59, 59, 60, 71, 74, 77, 78, 80, 87, 88, 100, 103, 104, 119, 120, 165, 165, 178, 179, 181, 183, 195, 195, 195, 196, 199, 203, 204, 207, 241, 242, 248, 260]}}, "density_of_states": {"bin_width_cm-1": 20, "percent_of_modes": [0, 2, 8, 18, 13, 5, 3, 0, 9, 20, 10, 2, 8, 1]}, "mean_frequency_cm-1": 140, "mean_frequency_by_element_cm-1": {"Rb": 79, "Ce": 111, "Ac": 86, "S": 194}, "debye_temperature_of_the_mean_frequency_K": 269, "widest_gap_cm-1": 34, "branch_groups": [{"branches": 18, "range_cm-1": [0, 131], "kinetic_energy_percent": {"Rb": 49, "Ac": 30, "Ce": 13}}, {"branches": 18, "range_cm-1": [165, 269], "kinetic_energy_percent": {"S": 93}}], "zero_point_energy_meV_per_atom": 26.1, "vibrational_free_energy_meV_per_atom": {"50 K": 25, "100 K": 20, "200 K": -4, "298 K": -39, "600 K": -190, "1000 K": -449}, "vibrational_entropy_J_per_K_mol_atoms": {"50 K": 5.8, "100 K": 15.3, "200 K": 29.5, "298 K": 38.7, "600 K": 55.8, "1000 K": 68.4}, "isochoric_heat_capacity_J_per_K_mol_atoms": {"50 K": 9.7, "100 K": 17.6, "200 K": 22.6, "298 K": 23.8, "600 K": 24.7, "1000 K": 24.8}, "isochoric_specific_heat_at_298_K_J_per_g_K": 0.274, "mean_on_site_force_constant_N_per_m": {"Rb": 34, "Ce": 122, "Ac": 129, "S": 75}, "rms_displacement_along_one_axis_at_298_K_Å": {"Rb": 0.133, "Ce": 0.093, "Ac": 0.094, "S": 0.105}, "rms_displacement_along_one_axis_at_0_K_Å": {"Rb": 0.052, "Ce": 0.037, "Ac": 0.033, "S": 0.055}, "rms_displacement_by_axis_at_298_K_Å": {"Rb": {"a": 0.14, "b": 0.139, "c": 0.12}, "Ce": {"a": 0.086, "b": 0.086, "c": 0.103}, "Ac": {"a": 0.086, "b": 0.086, "c": 0.106}, "S": {"a": 0.103, "b": 0.103, "c": 0.108}}}, "ground_state": {"method": "r²SCAN+rVV10", "program": "dft", "energy_above_hull_meV_per_atom": 4, "magnetic_order": "ferromagnetic", "kind_of_order_is_decided_in_this_method": false}, "notes_on_the_results": {"notes": ["The zone's boundary is listed only where a wave doubles the cell. The softest mode there has 64% of its kinetic energy on Ac, 18% on Ce and 18% on S, and moves the atoms mostly along b.", "The forces are those of its calculated ferromagnetic order at 0 K.", "The remaining notes are on the crystal's structure and ground state.", "The magnetic order is undecided, since the lowest states are too close to rank with confidence. The spins lie 7.6 Å or more apart and hardly couple, so they would be paramagnetic at all but the lowest temperatures.", "Beside the open 4f shell of trivalent Ce, the gap in r²SCAN+rVV10 usually opens at the 4f levels, and one of this size was typically a third of HSE06's in our tests."]}, "run_times": {"this_property": ["r²SCAN+rVV10 single point, 99 runs (spin-polarised): from 66 s (12 atoms, 4×4×4 k-mesh) to 28 min (24 atoms, 32 k-points) on 16 vCPUs, summing to 20 h.", "PBEsol+U single point, 4 runs (12 atoms, spin-polarised): from 18 s (18 k-points, light settings) to 28 s (3×3×3 k-mesh) on 4 vCPUs (Intel Xeon), summing to 92 s.", "PBEsol+U single point (12 atoms, 108 k-points, spin-polarised): 25 s on 16 vCPUs (Intel Xeon).", "PBEsol+U search for the lowest filling of the orbitals, 2 runs (12 atoms, 8 k-points, spin-polarised, light settings): 11 to 45 s each on 4 vCPUs (Intel Xeon).", "PBEsol+U relaxation (12 atoms, 3×3×3 k-mesh, spin-polarised, 6 steps): 40 s on 16 vCPUs (Intel Xeon).", "PBEsol+U single point with band energies, 3 runs (12 atoms, 108 k-points, spin-polarised): from 18 s (bands at 15 k-points) to 24 s (bands at 69 k-points) on 16 vCPUs (Intel Xeon), summing to 61 s.", "PBEsol+U DFPT permittivity and Born charges with their ground state (12 atoms, 36 k-points, 128-point k-mesh for the field's response in a reduced basis, 160-point k-mesh for the sum of the electric susceptibility, spin-polarised): 8.7 min on 16 vCPUs (Intel Xeon).", "phonopy, phonon spectrum and thermal properties from given force constants (12 atoms): 4 s on 4 vCPUs (AMD EPYC).", "phonopy, phonon density of states from given force constants (12 atoms): 2 s on 4 vCPUs (AMD EPYC).", "phonopy, phonon dispersion from given force constants (12 atoms): 2 s on 4 vCPUs (AMD EPYC).", "Together these used 328 vCPU-hours."]}}